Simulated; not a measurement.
{"formula": "AgBi2TaO6", "space_group": "P2_1/c", "property": "refractive index and optical absorption", "method": {"name": "r²SCAN by independent particles, moved to HSE06's gap, without excitons, local fields, phonons or spin–orbit coupling", "program": "dft", "known_error": "In our tests on 54 crystals with direct gaps over 1.2 eV, it missed the refractive index measured below the gap by 3% on average, while Abbe numbers were about a quarter too high, and absorption near the edge was often only half the measured."}, "notes": ["If p, d or f levels of Bi form a band edge, spin–orbit coupling mixes them, which can brighten a weak or forbidden transition, though not one that parity forbids, and can shrink the spread between polarisations.", "The onsets share the error of HSE06's gap. In our tests on 25 oxides of early transition metals to which it gave 2 to 4 eV, HSE06 missed the measured gap, mostly an edge of absorption, by 0.4 eV on average, and was usually too wide.", "Coordinates of k are in the reciprocal axes of the conventional cell.", "The remaining notes are on the crystal's structure and ground state.", "r²SCAN puts Cu's and Ag's filled d levels too high, so such a compound's gap is typically 0.8 to 1.5 eV too narrow, and can close.", "With spin–orbit coupling a gap in r²SCAN is usually too narrow, so it needn't be nearer the real one than the gap without."], "caution": "Some of these results are doubtful; see the notes after them.", "values": {"refractive_index_at_long_wavelengths": 2.33, "electronic_permittivity": 5.41, "refractive_index_at_589_nm": 2.42, "refractive_index_at_589_nm_by_polarisation": {"at 19° from a": 2.37, "along b": 2.42, "at 48° from c": 2.47}, "birefringence_at_long_wavelengths": 0.084, "birefringence_at_589_nm": 0.1, "abbe_number": 19, "onset_of_direct_absorption_at_1_per_μm_eV": 3.89, "onset_above_band_gap_eV": 0.67, "onset_of_direct_absorption_at_10_per_μm_eV": 4.23, "direct_absorption_at_589_nm_per_μm": 0, "efficiency_of_an_ideal_solar_cell_0.5_μm_thick_by_direct_absorption_percent": 0.2}, "structure": {"cell": {"a": 5.742, "b": 5.26, "c": 11.191, "beta": 119.12}, "sites": [["Ag", "2a", 0, 0, 0], ["Bi", "4e", 0.2071, 0.0449, 0.7182], ["Ta", "2d", 0.5, 0, 0.5], ["O", "4e", 0.1573, 0.1953, 0.4232], ["O", "4e", 0.3015, 0.7636, 0.8653], ["O", "4e", 0.4164, 0.6732, 0.1356]], "relaxed_in": "r²SCAN", "starting_structure": "a calculated one from the Alexandria database"}, "ground_state": {"method": "r²SCAN", "program": "dft", "energy_above_hull_meV_per_atom": 51, "magnetic_order": "none"}, "notes_on_the_results": {"notes": ["Every transition is moved up by 0.88 eV, which makes the least direct gap 3.72 eV, as in HSE06. The band gap in HSE06 is 3.22 eV, and without phonons nothing is absorbed between the two.", "The transition across r²SCAN's least direct gap, at a point near k = (0.05, 0, 0.02), is weak: its Kane energy 2|p|²/m is 0.08 eV, as a mean over polarisations. The first transition at that point whose mean Kane energy is 1 eV or more lies 1.29 eV higher.", "Some polarisation reaches 1 per μm at 3.78 eV, and at 4.11 eV all of them do, a spread of 0.32 eV. The first polarisation lies at 18° from c and the last nearly perpendicular to the bc plane, 82° apart.", "Up to 11 eV, the mean ε₂, smoothed by 0.1 eV, has a peak of 9.3 at 6.5 eV.", "Spin–orbit coupling, which is left out, narrows the least direct gap by 0.18 eV, and may move the onsets by as much."]}, "run_times": {"this_property": ["HSE06 single point with band energies (20 atoms, 32 k-points, bands at 5 k-points): 30 s on 16 vCPUs (Intel Xeon).", "r²SCAN single point with independent-particle optics (20 atoms, 60 k-points, 30-point k-mesh for the optics, 171 bands, k·p interpolation between the k-points): 1.9 min on 4 vCPUs (AMD EPYC).", "r²SCAN single point with independent-particle optics (20 atoms, 60 k-points, 1 k-point for the optics, 43 empty bands): 30 s on 4 vCPUs (AMD EPYC).", "Together these used 17 vCPU-minutes."]}}